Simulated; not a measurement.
{"formula": "Ca2MgPN", "space_group": "P4/mmm", "property": "electric field gradients and quadrupole couplings", "method": {"name": "r²SCAN", "program": "dft", "known_error": "In our tests on 74 crystals, 83 quadrupole couplings of various elements lay typically 10% from the measured ones, and within 25% four times in five, though small ones can be far off."}, "notes": ["The gradients are for atoms at rest. Vzz is the tensor's principal value of largest size. A coupling is the size of eQVzz/h, for the isotope's tabulated quadrupole moment Q (Stone, IAEA, INDC(NDS)-0833, 2021)."], "caution": "The crystal's structure or ground state is in some doubt; see the notes after the results.", "structure": {"cell": {"a": 4.75, "c": 4.126}, "sites": [["Ca", "2e", 0, 0.5, 0.5], ["Mg", "1a", 0, 0, 0], ["P", "1c", 0.5, 0.5, 0], ["N", "1b", 0, 0, 0.5]], "relaxed_in": "r²SCAN", "starting_structure": "a calculated one from the Alexandria database"}, "values": {"sites": {"Ca": {"Vzz_1e21_V_per_m2": -8.61, "asymmetry": 0.14, "isotope": "43Ca", "quadrupole_coupling_size_MHz": 8.5, "highest_NQR_line_MHz": 1.82}, "Mg": {"Vzz_1e21_V_per_m2": -6.25, "asymmetry": 0.0, "isotope": "25Mg", "quadrupole_coupling_size_MHz": 30.1, "highest_NQR_line_MHz": 9.02}, "P": {"Vzz_1e21_V_per_m2": -4.89, "asymmetry": 0.0}, "N": {"Vzz_1e21_V_per_m2": 3.57, "asymmetry": 0.0, "Vzz_axis": "along c (towards a neighbouring Mg)", "isotope": "14N", "quadrupole_coupling_size_MHz": 1.76, "highest_NQR_line_MHz": 1.32}}}, "ground_state": {"method": "r²SCAN", "program": "dft", "energy_above_hull_meV_per_atom": 62, "magnetic_order": "none"}, "notes_on_the_results": {"notes": ["By Löwdin's projections, N's p orbital along the axis of Vzz holds 1.49 electrons, and the two across it 1.58 each on average. These counts move charge from anions to cations, so they compare only between sites with like neighbours, and to about 0.03 electron. In our tests an imbalance of under 0.2 electron followed the gradient poorly.", "The remaining notes are on the crystal's structure and ground state.", "In r²SCAN, a gap as narrow as this crystal's is often half the real one, or less."]}, "run_times": {"this_property": ["r²SCAN single point with electric field gradients, 2 runs (5 atoms): 11 s (1,960 k-points) and 17 s (4,032 k-points) on 4 vCPUs (AMD EPYC).", "r²SCAN single point (5 atoms, 972 k-points): 8 s on 4 vCPUs (AMD EPYC).", "Together these used 2.4 vCPU-minutes."]}}